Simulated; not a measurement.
{"formula": "Ba2EuSbO6", "space_group": "C2/m", "property": "relaxed structure and ground state", "method": {"name": "BLYP", "program": "dft", "in_general": "The crystal is relaxed with density functional theory in a plane-wave PAW code, using BLYP, a GGA functional, with spin. DFT starts from a learned potential's guess (PET-MAD or PET-OMat) where that lies near the starting structure, and from the starting structure too where the guess goes far. A few collinear magnetic orders are tried wherever a moment survives, and the relaxation keeps the starting symmetry unless such an order lowers it. All this is at 0 K, for perfectly ordered crystals, without zero-point energy, spin–orbit coupling, a Hubbard U or long-range dispersion forces.", "caveats": ["The ground state's runs didn't search the filling of the open d or f shell, so a state of lower energy, perhaps with a gap, may have been missed."]}, "notes": ["Eu's 4f electrons are in the valence. Functionals often place such levels poorly, and we haven't tested BLYP on them."], "caution": "Some of these results are doubtful; see the notes after them.", "values": {"volume_Å3_per_atom": 16.39, "density_g_per_cm3": 6.53, "formation_energy_eV_per_atom": -2.505, "band_gap_eV": 0.0, "magnetic_order": "ferromagnetic", "net_spin_moment_μB_per_formula_unit": 6.0, "largest_atomic_spin_moment_μB": 5.96}, "structure": {"cell": {"a": 10.644, "b": 6.127, "c": 6.16, "beta": 125.33}, "sites": [["Ba", "4i", 0.2494, 0, 0.7525], ["Eu", "2a", 0, 0, 0], ["Sb", "2d", 0, 0.5, 0.5], ["O", "4i", 0.2671, 0, 0.3161], ["O", "8j", 0.0262, 0.2647, 0.7594]], "relaxed_in": "BLYP", "starting_structure": "a measured one from the Crystallography Open Database", "before_relaxation": {"space_group": "Fm-3m", "cell": {"a": 8.489}, "sites": [["Ba", "8c", 0.25, 0.25, 0.25], ["Eu", "4a", 0, 0, 0], ["Sb", "4b", 0.5, 0.5, 0.5], ["O", "24e", 0.265, 0, 0]]}}, "measured": ["The calculation began from the structure of COD 1535913 (Zeitschrift für anorganische und allgemeine Chemie 510, 194, 1984)."], "notes_on_the_results": {"notes": ["Relaxed Ba₂EuSbO₆: space group C2/m, 10 atoms in the primitive cell, 16.39 Å³ per atom, 6.53 g/cm³", "The crystal began in space group Fm-3m with 10 atoms in the primitive cell, and lost some of that symmetry.", "Neighbours: Ba has 12 O at 2.80 to 3.37 Å [BaO₁₂ cuboctahedron]. Eu has 6 O (4 at 2.32 and 2 at 2.34 Å) [EuO₆ octahedron]. Sb has 6 O (2 at 2.04 and 4 at 2.05 Å) [SbO₆ octahedron]. O1 has 1 Sb at 2.04 Å, 1 Eu at 2.34 Å and 4 Ba (1 at 2.80, 2 at 3.08 and 1 at 3.37 Å). O2 has 1 Sb at 2.05 Å, 1 Eu at 2.32 Å and 4 Ba at 2.90 to 3.26 Å. The shortest Ba–Eu distance is 3.75 Å and Ba–Sb 3.75 Å.", "Formation energy: −2.505 eV per atom, from bcc Ba (space group Im-3m), bcc Eu (space group Im-3m, antiferromagnetic in BLYP), rhombohedral Sb (space group R-3m) and O₂ molecules.", "A moment of about 6 μB marks Eu as trivalent, or nearly so. The real trivalent ion has no moment in its ground state, since its orbital moment, which is left out here, cancels its spin. Functionals also tend to put its one empty majority-spin 4f level too low, which can make a gap far too narrow.", "Magnetism: ferromagnetic, with a net moment of 6.00 μB per formula unit (μ₀M = 0.427 T). The moments within atomic spheres, whose radii are about 0.4 of each atom's shortest bond and so grow with it, are Eu 5.96 μB.", "This is the lowest state found from eight collinear starts. On the structure to which parallel spins first relaxed, rougher runs with fewer k-points give the states these energies in meV per Eu, by the share of Eu–Eu pairs that are opposed: parallel, 0; half at 6.15 Å, +6.3; 7/12 at 6.15 Å, +10.4; 2/3 at 6.15 Å, +17.2. With each relaxed and with the full k-points, the best other state lies 18.2 meV per Eu higher. The best other state turns over less often than the simplest orders do, as with two layers up and two down, or unevenly, as with one spin in four. The lowest of those simplest orders lies at +62 meV per Eu with the full k-points.", "Parallel spins gain 57 meV per Eu on leaving the crystal's symmetry, under which the electrons share a degenerate level's orbitals equally. That comes from filling some of those orbitals rather than others, together with the distortion, and mostly from the filling if the atoms hardly move.", "Spin–orbit coupling, which is left out here, splits an f shell's levels by itself, so the real crystal may have no such gain and no such distortion.", "Band gap (BLYP): none, so it is a metal. Its Fermi level lies about 0.2 eV below a gap of about 2.4 eV, with 1 hole between them for every 10 atoms. The density of states at the Fermi level, averaged over about 0.1 eV, is 0.65 per eV per atom. Its spin polarisation is 100%, in favour of the majority spin. It is a half-metal: the minority spin has a gap of 3.46 eV, with the Fermi level 0.74 eV above the gap's lower edge."], "on_the_method": {"caveats": ["A moment of about 6 μB marks Eu as trivalent, or nearly so. The real trivalent ion has no moment in its ground state, since its orbital moment, which is left out here, cancels its spin. Functionals also tend to put its one empty majority-spin 4f level too low, which can make a gap far too narrow."]}}, "run_times": {"this_calculation": ["BLYP single point, 10 runs (spin-polarised): from 3 s (10 atoms, 4×4×4 k-mesh) to 17 s (20 atoms, 64 k-points, light settings) on 4 vCPUs (AMD EPYC), summing to 67 s.", "BLYP single point (20 atoms, 256 k-points, spin-polarised): 26 s on 16 vCPUs (AMD EPYC).", "BLYP relaxation (10 atoms, 6×6×6 k-mesh, spin-polarised, 6 steps): 23 s on 4 vCPUs (AMD EPYC).", "BLYP relaxation (20 atoms, 108 k-points, spin-polarised, 4 steps): 20 s on 16 vCPUs (AMD EPYC).", "BLYP single point, 3 runs (spin-polarised, light settings): from 6 s (10 atoms, 4×4×4 k-mesh) to 11 s (20 atoms, 64 k-points) on 4 vCPUs (AMD EPYC), summing to 23 s.", "BLYP single point, 4 runs (spin-polarised): from 19 s (40 atoms, 64 k-points, light settings) to 33 s (40 atoms, 128 k-points) on 16 vCPUs, summing to 99 s.", "BLYP relaxation, 4 runs (spin-polarised): from 10 s (10 atoms, 6×6×6 k-mesh, 7 steps) to 2.5 min (40 atoms, 72 k-points, 10 steps) on 16 vCPUs, summing to 4.2 min.", "BLYP single point with band energies, 2 runs (10 atoms, 8×8×8 k-mesh, spin-polarised): 16 s (bands at 44 k-points) and 35 s (bands at 400 k-points) on 16 vCPUs (AMD EPYC).", "Together these used 2.1 vCPU-hours."]}}